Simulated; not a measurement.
{"formula": "Lu2(CN2)3", "space_group": "R-3c", "property": "relaxed structure and formation energy", "method": {"name": "r²SCAN", "program": "dft", "known_error": "On compounds other than oxides and halides in our tests, it missed measured formation enthalpies by 0.06 eV per atom and volumes by 1.6% on average. Its competing phases and elements may have used any of our builds. Put on one zero, their energies agreed within 0.13 meV per atom in nine of ten, but about one magnetic run in fifty ended in another state."}, "notes": ["A learned potential took the relaxation's first steps, and DFT finished it. No distortion of lower symmetry was looked for, except any that an order of spins or orbitals brings, so the crystal may be unstable against one.", "The hull is built from a list of measured and predicted phases of these elements, in the same method. Most of those were relaxed by a learned potential and then loosely by DFT, which in a few left the potential's cell as it was.", "The formation energy is relative to hcp Lu (ferromagnetic in r²SCAN, unlike the real metal; the moments lower that metal by about 25 meV per Lu atom), graphite and N₂ molecules.", "The gap in r²SCAN is typically 20 to 30% too narrow, by our tests."], "structure": {"cell": {"a": 6.269, "c": 29.46}, "sites": [["Lu", "12c", 0, 0, 0.1641], ["C", "18e", 0.2965, 0, 0.25], ["N", "36f", 0.0042, 0.4099, 0.9559]], "relaxed_in": "r²SCAN", "before_relaxation": {"source": "a measured one from the Crystallography Open Database", "space_group": "R-3c", "cell": {"a": 6.267, "c": 29.367}, "sites": [["Lu", "12c", 0, 0, 0.1642], ["C", "18e", 0.2944, 0, 0.25], ["N", "36f", 0.0036, 0.4075, 0.9558]]}}, "values": {"formation_energy_eV_per_atom": -0.916, "energy_above_hull_meV_per_atom": 0, "cohesive_energy_eV_per_atom": 6.39, "band_gap_eV": 4.51, "gap_is_direct": false, "least_direct_gap_eV": 4.59, "density_g_per_cm3": 4.67, "volume_Å3_per_atom": 15.19, "magnetic_order": "none", "dimensions_of_bonding": 3, "is_polar": false, "nearest_neighbours_Å": {"C–N": 1.22, "Lu–N": 2.28}, "neighbours": {"Lu": "6 N (3 at 2.28 and 3 at 2.33 Å)", "C": "2 N at 1.22 Å (178° apart)", "N": "1 C at 1.22 Å and 2 Lu at 2.28 and 2.33 Å"}, "shortest_distances_of_other_pairs_Å": {"Lu–Lu": 3.62}, "lowest_mixture_of_other_formulas": [{"formula": "N2", "space_group": "Pa-3", "share_of_atoms": 0.364, "formation_energy_eV_per_atom": -0.016, "structure_is_from": "the Materials Project"}, {"formula": "LuN", "space_group": "Fm-3m", "share_of_atoms": 0.364, "formation_energy_eV_per_atom": -2.068, "structure_is_from": "the Materials Project"}, {"formula": "C", "share_of_atoms": 0.273}], "energy_above_that_mixture_meV_per_atom": -158}, "measured": ["Measured at an unlisted temperature: a = 6.267 Å and c = 29.367 Å (Glaser et al., Inorganic Chemistry, 2008; COD 4306067). The relaxed volume is 0.4% larger. In the measured cell, the relaxed fractional coordinates put every atom within 0.02 Å of its measured place.", "Measured: volume 15.13 Å³/atom (293 K, diffraction)."], "notes_on_the_results": {"notes": ["Through its 6 N, Lu shares edges with 3 Lu. That count leaves out C.", "Another structure of this formula, one built by analogy with a form of Tm₂C₃N₆, in space group C2/m, lies 17 meV per atom above the crystal.", "The relaxed crystal is itself among the listed phases, one from the Materials Project, and the Materials Project or the COD lists a sample in its space group.", "No moments survive from a start with parallel spins.", "The band gap is indirect, from a point near k = (0.12, 0.44, 1) to a point near k = (0.26, 0, 0.44). The least direct gap lies at a point near k = (0.01, 0.37, 1.01). Here k is in the reciprocal axes of the conventional cell."]}, "run_times": {"relaxation_and_ground_state": ["r²SCAN single point, 2 runs (22 atoms): 16 s (108 k-points) and 18 s (32 k-points, spin-polarised) on 4 vCPUs (AMD EPYC).", "r²SCAN relaxation (22 atoms, 32 k-points, 5 steps): 14 s on 4 vCPUs (AMD EPYC).", "r²SCAN single point with band energies, 2 runs (22 atoms, 32 k-points): 8 s (bands at 40 k-points) and 12 s (bands at 37 k-points) on 16 vCPUs (AMD EPYC).", "r²SCAN single point with band energies, 2 runs (22 atoms, 32 k-points): 13 s (bands at 15 k-points) and 17 s (bands at 26 k-points) on 4 vCPUs (AMD EPYC).", "Together these used 11 vCPU-minutes."]}}